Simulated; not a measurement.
{"formula": "Ag2HgSiTeSe3", "space_group": "Cm", "property": "surface energy and band edges", "of": {"face": "(1 1 0)", "terminations": ["half a plane of Te, with Ag at 0.45 Å beneath it as cut", "half a plane of Te, with Hg at 0.70 Å beneath it as cut"]}, "method": {"name": "r²SCAN+rVV10 on a slab", "program": "dft"}, "notes": ["The cut leaves half of one plane on each side, and a face that ends in a whole plane can have very different values.", "The slab's two sides differ, so its energy and stress are their means, and any pair of numbers is in the order of the terminations.", "The slab is bare and stoichiometric. A learned potential (PET-OMat) chose its cut and starting positions, from which r²SCAN+rVV10 relaxed it, with its middle held.", "The values leave out spin–orbit coupling.", "The remaining notes are on the crystal's structure and ground state.", "r²SCAN+rVV10 puts Cu's and Ag's filled d levels too high, so such a compound's gap is typically 0.6 to 1.1 eV too narrow, and can close."], "caution": "Some of these results are doubtful; see the notes after them.", "structure": {"cell": {"a": 8.509, "b": 8.251, "c": 7.282, "beta": 124.3}, "sites": [["Ag", "4b", 0, 0.2202, 0], ["Hg", "2a", 0.4348, 0, 0.4897], ["Si", "2a", 0.9454, 0, 0.4789], ["Te", "2a", 0.3035, 0, 0.7594], ["Se", "2a", 0.828, 0, 0.6915], ["Se", "4b", 0.3619, 0.2784, 0.2511]], "relaxed_in": "r²SCAN+rVV10", "starting_structure": "a calculated one from the Open Quantum Materials Database", "slab": {"atoms": 64, "thickness_A": 21.4, "surface_cell": {"a": 7.28, "b": 11.12, "gamma": 102.9}}}, "values": {"mean_surface_energy_J_per_m2": null, "ionisation_energy_eV": null, "electron_affinity_eV": null}, "ground_state": {"method": "r²SCAN+rVV10", "program": "dft", "energy_above_hull_meV_per_atom": 51, "magnetic_order": "none"}, "notes_on_the_results": {"notes": ["More than 3.5 Å below the face, neighbouring atoms move 0.5 Å against each other as the slab relaxes, so it may no longer be a piece of this crystal. So its figures are unreliable, and none is given as a value.", "The cut breaks 2.5 Ag–Se (2.59 Å), 2.5 Ag–Te (2.81 Å), 2.5 Hg–Se (2.73 Å), 1.3 Hg–Te (2.75 Å) and 1.3 Si–Te (2.54 Å) bonds per nm², for the two new faces together.", "The remaining notes are on the crystal's structure and ground state.", "The crystal's relaxation moved far from the starting structure."], "on_the_method": {"known_error": "None applies, since it gives no value."}}, "run_times": {"this_property": ["The learned potential PET-OMat, first guess at the structure, which DFT may not use (8 atoms): 10 s on 4 vCPUs (AMD EPYC).", "The learned potential PET-OMat, screening and relaxations of candidate slabs, 4 runs (at most 128 atoms): from 88 s (1 face) to 6.7 min (13 faces) on 16 vCPUs (AMD EPYC), summing to 12 min.", "r²SCAN+rVV10 single point, 26 runs: from 21 s (16 atoms, 84 k-points) to 4.1 min (64 atoms, 40 k-points, cell with vacuum) on 16 vCPUs, summing to 43 min.", "r²SCAN+rVV10 single point, 2 runs (8 atoms): 20 s (150 k-points) and 37 s (165 k-points) on 4 vCPUs (AMD EPYC).", "r²SCAN+rVV10 relaxation in a fixed cell, 7 runs (8 k-points, cell with vacuum): from 50 s (32 atoms, 8 steps) to 4.7 min (64 atoms, 14 steps) on 16 vCPUs (AMD EPYC), summing to 16 min.", "r²SCAN+rVV10 single point with band energies, 3 runs (cell with vacuum): from 1.9 min (48 atoms, 15 k-points, bands at 22 k-points) to 3.5 min (64 atoms, 12 k-points, bands at 17 k-points) on 16 vCPUs (AMD EPYC), summing to 8.8 min.", "r²SCAN+rVV10 single point with band energies, 2 runs (8 atoms, bands at 1 k-point): 12 s (75 k-points) and 17 s (100 k-points) on 4 vCPUs (AMD EPYC).", "HSE06 single point with band energies, 2 runs (8 atoms, 75 k-points, bands at 5 k-points): 33 to 56 s each on 16 vCPUs.", "HSE06 single point (8 atoms, 75 k-points): 77 s on 16 vCPUs (Intel Xeon).", "Together these used 22 vCPU-hours.", "These runs were for 7 cuts of its faces together."]}}